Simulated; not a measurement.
{"series": "dissociative adsorption, as the site changes (reaction: SiH₂Cl₂(g) → SiH₂Cl* + Cl*; crystal: Si; face: (001)-2×1 with rebonded SB steps; cover of the other sites: H)", "what_changes": "the site", "about": "These values are gathered from the members' own records, and the series may have further members that aren't given here. A pair of members is compared in the methods that have both. The methods disagree on it if two put it in opposite orders, each by more than any stated margin, and it's otherwise too close to tell if one is within that margin. Signs are counted likewise. A percentage is null where the mean size is within the margin. Agreement between methods doesn't show that they're right.", "quantities": [{"quantity": "the barrier from the lowest earlier minimum on the surface to the saddle, in eV"}, {"quantity": "the largest rise on the whole way from the reactants to the products, any desorption included, in eV"}, {"quantity": "the saddle's energy from the gas, in eV"}, {"quantity": "the adsorption energy, in eV", "methods_and_checks": [{"for": ["at the two atoms of the upper terrace's last dimer (bare Si and bare Si)"], "about": "Plane-wave PAW DFT on slabs in the DFT code, with no zero-point terms. A learned potential proposed the structures, r²SCAN+rVV10 converged them, and any other method is a single point on those. This sort of step missed our check against measurements. Against 3 measured activation energies of hydrides' and HCl's sticking on Si(001) and Ge(001), with zero-point terms added and the lowest of our mechanisms for each, r²SCAN+rVV10 was off by 0.33 eV on average (98% of their mean size), and too low in each. On the same structures the error was 0.26 eV (77%) in HSE06-D3(BJ), 0.21 eV (62%) in rev-vdW-DF2, 0.19 eV (57%) in RPBE. An apparent activation energy of sticking is only a rough measure of the saddle's energy from the gas. RPBE has no dispersion term, so can put a state that dispersion binds, as it does a large adsorbed molecule, far too high. The methods' agreement is therefore also counted without it. A value “on a cluster” is a hybrid's on the slab, corrected to the named method on a cluster that is cut from it, and so isn't independent of that hybrid's."}, {"for": ["at two neighbouring rebonded atoms at a step's foot (bare Si and bare Si)"], "about": "Plane-wave PAW DFT on slabs in the DFT code, with no zero-point terms. A learned potential proposed the structures, r²SCAN+rVV10 converged them, and any other method is a single point on those. This sort of step missed our check against measurements. Against 3 measured activation energies of hydrides' and HCl's sticking on Si(001) and Ge(001), with zero-point terms added and the lowest of our mechanisms for each, r²SCAN+rVV10 was off by 0.33 eV on average (98% of their mean size), and too low in each. On the same structures the error was 0.26 eV (77%) in HSE06-D3(BJ), 0.21 eV (62%) in rev-vdW-DF2, 0.19 eV (57%) in RPBE. An apparent activation energy of sticking is only a rough measure of the saddle's energy from the gas. RPBE has no dispersion term, so can put a state that dispersion binds, as it does a large adsorbed molecule, far too high. The methods' agreement is therefore also counted without it."}], "members": [{"member": "at the two atoms of the upper terrace's last dimer (bare Si and bare Si)", "r²SCAN+rVV10": -0.3, "CCSD(T) on a cluster": -0.31, "HSE06-D3(BJ)": -0.44, "rev-vdW-DF2": -0.32, "RPBE": 0.12, "ωB97M-V on a cluster": -0.41}, {"member": "at two neighbouring rebonded atoms at a step's foot (bare Si and bare Si)", "note": "Its own record lists a doubt.", "r²SCAN+rVV10": -0.35, "HSE06-D3(BJ)": -0.52, "rev-vdW-DF2": -0.38, "RPBE": 0.18}], "agreement": {"margin": 0.03, "all methods but CCSD(T) on a cluster and RPBE and ωB97M-V on a cluster": {"on_each_member's_sign": {"agree": 2, "disagree": 0}, "on_each_pair's_order": {"agree": 1, "disagree": 0}}, "all methods": {"on_each_member's_sign": {"agree": 0, "disagree": 2}, "on_each_pair's_order": {"agree": 0, "disagree": 1}}, "HSE06-D3(BJ) against r²SCAN+rVV10": {"on_each_member's_sign": {"agree": 2, "disagree": 0}, "on_each_pair's_order": {"agree": 1, "disagree": 0}, "mean_difference": -0.155, "mean_absolute_difference_as_percent_of_the_mean_size": 47.7, "mean_absolute_difference_in_changes_between_members_as_percent_of_their_mean_size": 60.0}, "rev-vdW-DF2 against r²SCAN+rVV10": {"on_each_member's_sign": {"agree": 2, "disagree": 0}, "on_each_pair's_order": {"agree": 1, "disagree": 0}, "mean_difference": -0.025, "mean_absolute_difference_as_percent_of_the_mean_size": 7.7, "mean_absolute_difference_in_changes_between_members_as_percent_of_their_mean_size": 20.0}, "RPBE against r²SCAN+rVV10": {"on_each_member's_sign": {"agree": 0, "disagree": 2}, "on_each_pair's_order": {"agree": 0, "disagree": 1}, "mean_difference": 0.475, "mean_absolute_difference_as_percent_of_the_mean_size": 146.2, "mean_absolute_difference_in_changes_between_members_as_percent_of_their_mean_size": 220.0}}}, {"quantity": "the reaction energy, in eV", "methods_and_checks": [{"for": ["at the two atoms of the upper terrace's last dimer (bare Si and bare Si)"], "about": "Plane-wave PAW DFT on slabs in the DFT code, with no zero-point terms. A learned potential proposed the structures, r²SCAN+rVV10 converged them, and any other method is a single point on those. This sort of step missed our check against measurements. Against 3 measured activation energies of hydrides' and HCl's sticking on Si(001) and Ge(001), with zero-point terms added and the lowest of our mechanisms for each, r²SCAN+rVV10 was off by 0.33 eV on average (98% of their mean size), and too low in each. On the same structures the error was 0.26 eV (77%) in HSE06-D3(BJ), 0.21 eV (62%) in rev-vdW-DF2, 0.19 eV (57%) in RPBE. An apparent activation energy of sticking is only a rough measure of the saddle's energy from the gas. RPBE has no dispersion term, so can put a state that dispersion binds, as it does a large adsorbed molecule, far too high. The methods' agreement is therefore also counted without it. A value “on a cluster” is a hybrid's on the slab, corrected to the named method on a cluster that is cut from it, and so isn't independent of that hybrid's."}, {"for": ["at two neighbouring rebonded atoms at a step's foot (bare Si and bare Si)"], "about": "Plane-wave PAW DFT on slabs in the DFT code, with no zero-point terms. A learned potential proposed the structures, r²SCAN+rVV10 converged them, and any other method is a single point on those. This sort of step missed our check against measurements. Against 3 measured activation energies of hydrides' and HCl's sticking on Si(001) and Ge(001), with zero-point terms added and the lowest of our mechanisms for each, r²SCAN+rVV10 was off by 0.33 eV on average (98% of their mean size), and too low in each. On the same structures the error was 0.26 eV (77%) in HSE06-D3(BJ), 0.21 eV (62%) in rev-vdW-DF2, 0.19 eV (57%) in RPBE. An apparent activation energy of sticking is only a rough measure of the saddle's energy from the gas. RPBE has no dispersion term, so can put a state that dispersion binds, as it does a large adsorbed molecule, far too high. The methods' agreement is therefore also counted without it."}], "members": [{"member": "at the two atoms of the upper terrace's last dimer (bare Si and bare Si)", "r²SCAN+rVV10": -2.29, "CCSD(T) on a cluster": -2.24, "HSE06-D3(BJ)": -2.45, "rev-vdW-DF2": -2.15, "RPBE": -1.68, "ωB97M-V on a cluster": -2.42}, {"member": "at two neighbouring rebonded atoms at a step's foot (bare Si and bare Si)", "note": "Its own record lists a doubt.", "r²SCAN+rVV10": -2.54, "HSE06-D3(BJ)": -2.75, "rev-vdW-DF2": -2.57, "RPBE": -1.94}], "agreement": {"margin": 0.03, "all methods but CCSD(T) on a cluster and RPBE and ωB97M-V on a cluster": {"on_each_member's_sign": {"agree": 2, "disagree": 0}, "on_each_pair's_order": {"agree": 1, "disagree": 0}}, "all methods": {"on_each_member's_sign": {"agree": 2, "disagree": 0}, "on_each_pair's_order": {"agree": 1, "disagree": 0}}, "HSE06-D3(BJ) against r²SCAN+rVV10": {"on_each_member's_sign": {"agree": 2, "disagree": 0}, "on_each_pair's_order": {"agree": 1, "disagree": 0}, "mean_difference": -0.185, "mean_absolute_difference_as_percent_of_the_mean_size": 7.7, "mean_absolute_difference_in_changes_between_members_as_percent_of_their_mean_size": 20.0}, "rev-vdW-DF2 against r²SCAN+rVV10": {"on_each_member's_sign": {"agree": 2, "disagree": 0}, "on_each_pair's_order": {"agree": 1, "disagree": 0}, "mean_difference": 0.055, "mean_absolute_difference_as_percent_of_the_mean_size": 3.5, "mean_absolute_difference_in_changes_between_members_as_percent_of_their_mean_size": 68.0}, "RPBE against r²SCAN+rVV10": {"on_each_member's_sign": {"agree": 2, "disagree": 0}, "on_each_pair's_order": {"agree": 1, "disagree": 0}, "mean_difference": 0.605, "mean_absolute_difference_as_percent_of_the_mean_size": 25.1, "mean_absolute_difference_in_changes_between_members_as_percent_of_their_mean_size": 4.0}}}]}